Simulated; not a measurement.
{"material": "monolayer MoS₂ on Al(110)", "family": "contacts to monolayer semiconductors", "design": {"channel": "MoS2", "contact": "Al", "face": "(110)"}, "system": "monolayer MoS₂ on Al(110)", "channel": "MoS₂", "contact": "Al", "contact_structure": "fcc", "contact_face": "(110)", "method": "One unstrained sheet on a slab of the contact, relaxed in r²SCAN+rVV10 by our DFT code, with 0.1 eV of Gaussian smearing, from a structure that the learned potential PET-MAD had chosen and relaxed. The free sheet's HSE06 band edges, with spin–orbit shifts from r²SCAN in VASP, are placed by the electrostatic potential at the sheet's innermost atoms. The values are the cells' weighted mean.", "check_against_measurements": {"summary": "Against published spectra of 18 monolayers on clean conductors (such as those of Bruix et al.), hole barriers were 0.20 eV off (root mean square, and 0.64 at worst), and the change from one channel to another 0.13 eV off, while three monolayer transistors' electron barriers (Xing et al. and Liu et al.) were 0.16 to 0.63 eV under the calculated ones. The change from one contact to another is much less sure: in those spectra it was 0.23 eV off, no better than predicting no change (0.20), and in devices, mostly of thicker flakes that were calculated as one sheet, it was 0.34 eV off against 0.42, a gain that rests on one laboratory's series, with only 5 of 14 large calculated changes measured at half their size or more. One more measured contact gave no result, as its relaxation didn't settle. A later comparison, with one spectrum each of MoSSe, WSSe, PtTe₂, phosphorene, arsenene and PbI₂ (such as that of Sakano et al.), was worse: their hole barriers were 0.38 eV off (0.73 for phosphorene), and a change of channel 0.41 eV, against 0.73 for predicting none. Beyond those, only the dichalcogenides of Mo and W, PtSe₂, InSe and GaSe were compared. The other properties, the metallic compounds and most of the other contacts weren't.", "properties": {"electron barrier": {"bar": "missed, with an error of 0.23 eV in a change of contact in spectra, against 0.20 for predicting no change, though it met the bar in devices and, over all the spectra, for a change of channel", "least_change_taken_as_resolved": "0.45 eV"}, "hole barrier": {"bar": "missed, with an error of 0.23 eV in a change of contact in spectra, against 0.20 for predicting no change, though it met the bar in devices and, over all the spectra, for a change of channel", "least_change_taken_as_resolved": "0.45 eV"}}, "failed": {"a barrier's change between two contacts, against spectra": "an error in a change of 0.23 eV, against a bar of 0.40 and 0.20 for predicting no change, though it beat that against devices"}}, "limits": "This is an ideal, clean and static contact to an undoped sheet, unlike a metal that is evaporated straight onto one. The free sheet's edges are moved rigidly, which leaves out the contact's screening of the gap and the mixing of their states. Barriers read from transistors can be far lower. Only pure Fe, Co and Ni have spin, and no charge density wave is looked for. The sheet can shift one thin slab's work function by up to about 0.3 eV.", "definitions": "The electron barrier is the sheet's conduction edge less the Fermi level, and the hole barrier the Fermi level less its valence edge. The spacing is between the two facing planes of atoms. The work of separation parts the two without letting either relax.", "free_sheet": {"structure": "2H", "lattice_A": [3.172, 3.172], "ionisation_energy_eV": 6.305, "electron_affinity_eV": 4.228}, "values": {"electron_barrier_eV": 0.322, "hole_barrier_eV": 1.756, "work_function_of_slab_underside_eV": 4.021, "vacuum_level_change_on_adding_sheet_eV": 0.528, "rigid_work_of_separation_J_per_m2": 0.736, "spacing_between_outer_planes_A": 2.415}, "cells": [{"contact_thickness": "6 planes", "contact_strains": [-0.0058, -0.0259], "area_A2": 43.58, "weight": 0.5, "values": {"electron_barrier_eV": 0.327, "hole_barrier_eV": 1.751, "work_function_of_slab_underside_eV": 3.959, "vacuum_level_change_on_adding_sheet_eV": 0.595, "rigid_work_of_separation_J_per_m2": 0.755, "spacing_between_outer_planes_A": 2.395}, "largest_force_eV_per_A": 0.013, "structure_from_learned_potential": {"cell_A": [[0.0, 5.495, 0.0], [-7.931, -2.747, 0.0], [0.0, 0.0, 26.672]], "symbols": ["Mo", "S", "S", "Mo", "S", "S", "Mo", "S", "S", "Mo", "S", "S", "Mo", "S", "S", "Al", "Al", "Al", "Al", "Al", "Al", "Al", "Al", "Al", "Al", "Al", "Al", "Al", "Al", "Al", "Al", "Al", "Al", "Al", "Al", "Al", "Al", "Al", "Al"], "positions_A": [[-6.361, 3.765, 18.087], [-6.364, 5.578, 19.672], [-6.385, 5.582, 16.517], [-3.185, 3.747, 18.092], [-3.194, 5.585, 19.661], [-3.212, 5.576, 16.533], [-4.791, 6.494, 18.092], [-4.782, 8.332, 19.661], [-4.76, 8.323, 16.532], [-0.023, 3.738, 18.102], [-0.022, 5.592, 19.66], [-0.02, 5.575, 16.552], [-1.614, 6.512, 18.087], [-1.613, 8.325, 19.672], [-1.589, 8.329, 16.517], [-0.003, 0.011, 14.089], [-3.909, 0.012, 14.098], [-0.002, 2.748, 14.121], [-4.028, 2.758, 14.099], [-5.954, 1.376, 12.779], [-1.982, 4.124, 12.779], [-5.954, -1.356, 12.77], [-1.982, 1.39, 12.768], [-3.965, 0.0, 11.223], [0.0, 2.747, 11.223], [-3.965, 2.747, 11.223], [0.0, 0.0, 11.223], [-1.983, 4.121, 9.848], [-5.948, -1.374, 9.848], [-1.983, 1.374, 9.848], [-5.948, 1.374, 9.848], [0.0, 2.747, 8.346], [-3.965, 2.747, 8.346], [0.0, 0.0, 8.346], [-3.965, 0.0, 8.346], [-5.948, -1.374, 7.0], [-1.983, 1.374, 7.0], [-5.948, 1.374, 7.0], [-1.983, 4.121, 7.0]]}, "structure_after_dft": {"cell_A": [[0.0, 5.495, 0.0], [-7.931, -2.747, 0.0], [0.0, 0.0, 26.672]], "symbols": ["Mo", "S", "S", "Mo", "S", "S", "Mo", "S", "S", "Mo", "S", "S", "Mo", "S", "S", "Al", "Al", "Al", "Al", "Al", "Al", "Al", "Al", "Al", "Al", "Al", "Al", "Al", "Al", "Al", "Al", "Al", "Al", "Al", "Al", "Al", "Al", "Al", "Al"], "positions_A": [[-6.351, 3.7, 18.051], [-6.367, 5.512, 19.622], [-6.395, 5.512, 16.453], [-3.172, 3.683, 18.06], [-3.2, 5.523, 19.604], [-3.223, 5.511, 16.479], [-4.799, 6.433, 18.058], [-4.77, 8.268, 19.608], [-4.745, 8.258, 16.478], [-0.02, 3.674, 18.064], [-0.02, 5.53, 19.596], [-0.018, 5.512, 16.5], [-1.618, 6.45, 18.048], [-1.602, 8.259, 19.624], [-1.576, 8.26, 16.452], [-0.001, 0.0, 14.056], [-3.921, 0.003, 14.067], [-0.001, 2.743, 14.118], [-4.009, 2.747, 14.069], [-5.952, 1.371, 12.772], [-1.978, 4.119, 12.772], [-5.954, -1.371, 12.777], [-1.977, 1.375, 12.775], [-3.965, 0.0, 11.25], [0.0, 2.747, 11.25], [-3.965, 2.747, 11.25], [0.0, 0.0, 11.25], [-1.983, 4.121, 9.878], [-5.948, -1.374, 9.878], [-1.983, 1.374, 9.878], [-5.948, 1.374, 9.878], [0.0, 2.747, 8.392], [-3.965, 2.747, 8.392], [0.0, 0.0, 8.392], [-3.965, 0.0, 8.392], [-5.948, -1.374, 7.088], [-1.983, 1.374, 7.088], [-5.948, 1.374, 7.088], [-1.983, 4.121, 7.088]]}}, {"contact_thickness": "7 planes", "contact_strains": [-0.0058, -0.0259], "area_A2": 43.58, "weight": 0.5, "values": {"electron_barrier_eV": 0.317, "hole_barrier_eV": 1.76, "work_function_of_slab_underside_eV": 4.084, "vacuum_level_change_on_adding_sheet_eV": 0.461, "rigid_work_of_separation_J_per_m2": 0.717, "spacing_between_outer_planes_A": 2.434}, "largest_force_eV_per_A": 0.014, "structure_from_learned_potential": {"cell_A": [[0.0, 5.495, 0.0], [-7.931, -2.747, 0.0], [0.0, 0.0, 28.138]], "symbols": ["Mo", "S", "S", "Mo", "S", "S", "Mo", "S", "S", "Mo", "S", "S", "Mo", "S", "S", "Al", "Al", "Al", "Al", "Al", "Al", "Al", "Al", "Al", "Al", "Al", "Al", "Al", "Al", "Al", "Al", "Al", "Al", "Al", "Al", "Al", "Al", "Al", "Al", "Al", "Al", "Al", "Al"], "positions_A": [[-6.36, 3.765, 19.553], [-6.363, 5.578, 21.137], [-6.383, 5.581, 17.983], [-3.184, 3.746, 19.558], [-3.193, 5.585, 21.127], [-3.21, 5.576, 17.999], [-4.79, 6.494, 19.558], [-4.781, 8.332, 21.127], [-4.76, 8.323, 17.998], [-0.022, 3.737, 19.567], [-0.021, 5.591, 21.125], [-0.019, 5.575, 18.018], [-1.613, 6.512, 19.553], [-1.612, 8.325, 21.138], [-1.589, 8.329, 17.983], [-0.002, 0.01, 15.55], [-3.908, 0.011, 15.558], [-0.001, 2.748, 15.576], [-4.027, 2.758, 15.559], [-5.952, 1.377, 14.228], [-1.982, 4.124, 14.228], [-5.952, -1.357, 14.219], [-1.981, 1.39, 14.217], [-3.965, 0.0, 12.709], [0.0, 2.747, 12.709], [-3.965, 2.747, 12.709], [0.0, 0.0, 12.709], [-1.983, 4.121, 11.271], [-5.948, -1.374, 11.271], [-1.983, 1.374, 11.271], [-5.948, 1.374, 11.271], [0.0, 2.747, 9.838], [-3.965, 2.747, 9.838], [0.0, 0.0, 9.838], [-3.965, 0.0, 9.838], [-5.948, -1.374, 8.363], [-1.983, 1.374, 8.363], [-5.948, 1.374, 8.363], [-1.983, 4.121, 8.363], [-3.965, 2.747, 7.0], [0.0, 0.0, 7.0], [-3.965, 0.0, 7.0], [0.0, 2.747, 7.0]]}, "structure_after_dft": {"cell_A": [[0.0, 5.495, 0.0], [-7.931, -2.747, 0.0], [0.0, 0.0, 28.138]], "symbols": ["Mo", "S", "S", "Mo", "S", "S", "Mo", "S", "S", "Mo", "S", "S", "Mo", "S", "S", "Al", "Al", "Al", "Al", "Al", "Al", "Al", "Al", "Al", "Al", "Al", "Al", "Al", "Al", "Al", "Al", "Al", "Al", "Al", "Al", "Al", "Al", "Al", "Al", "Al", "Al", "Al", "Al"], "positions_A": [[-6.356, 3.706, 19.56], [-6.365, 5.525, 21.129], [-6.39, 5.529, 17.973], [-3.18, 3.698, 19.57], [-3.196, 5.535, 21.12], [-3.22, 5.523, 17.99], [-4.789, 6.446, 19.569], [-4.772, 8.282, 21.12], [-4.748, 8.27, 17.987], [-0.019, 3.694, 19.576], [-0.018, 5.543, 21.114], [-0.018, 5.522, 18.003], [-1.612, 6.453, 19.56], [-1.603, 8.272, 21.129], [-1.582, 8.276, 17.972], [-0.002, -0.001, 15.532], [-3.924, 0.002, 15.546], [0.001, 2.746, 15.578], [-4.008, 2.749, 15.548], [-5.95, 1.37, 14.22], [-1.981, 4.117, 14.22], [-5.951, -1.371, 14.222], [-1.981, 1.376, 14.222], [-3.965, 0.0, 12.719], [0.0, 2.747, 12.719], [-3.965, 2.747, 12.719], [0.0, 0.0, 12.719], [-1.983, 4.121, 11.274], [-5.948, -1.374, 11.274], [-1.983, 1.374, 11.274], [-5.948, 1.374, 11.274], [0.0, 2.747, 9.831], [-3.965, 2.747, 9.831], [0.0, 0.0, 9.831], [-3.965, 0.0, 9.831], [-5.948, -1.374, 8.365], [-1.983, 1.374, 8.365], [-5.948, 1.374, 8.365], [-1.983, 4.121, 8.365], [-3.965, 2.747, 7.026], [0.0, 0.0, 7.026], [-3.965, 0.0, 7.026], [0.0, 2.747, 7.026]]}}], "run_times": ["starting structure from the learned potential PET-MAD, 2 runs (39 to 43 atoms): 41 s each on 16 vCPUs (AMD EPYC).", "r²SCAN+rVV10 relaxation in our DFT code, 2 runs (39 to 43 atoms): 93 to 212 s each on 16 vCPUs (Intel Xeon).", "r²SCAN+rVV10 single point in our DFT code, 2 runs (39 to 43 atoms): 39 to 48 s each on 16 vCPUs (AMD EPYC).", "r²SCAN+rVV10 single points on the whole and its two parts in our DFT code, 2 runs (39 to 43 atoms): 37 to 108 s each on 16 vCPUs (AMD EPYC, Intel Xeon)."]}